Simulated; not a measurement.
{"material": "amorphous C₅₈H₃₂B₁₀ at 2.536 g/cm³", "nominal_atomic_percent": {"B": 10.0, "C": 58.0, "H": 32.0}, "how_its_cells_were_made": "Learned potentials (NEPs) cooled 6 melts of about 129 atoms (starting temperature 4000 K) at 35 to 560 K/ps, at the stated density. Of several coolings of each, the amorphous one of lowest energy was annealed by the learned potential PET-MAD. The amorphous ones were 6 from NEP89. VASP, in r²SCAN+rVV10 without spin, then relaxed each glass's atoms at 0 K. Springs hindered gas molecules from forming while it was hot. The density is an input. So fast a quench leaves far more dangling bonds than a real film has, and the composition may really crystallise or unmix.", "cells": 6, "density": {"method": "It's an input.", "g_per_cm3": 2.54}, "pressure": {"method": "The static pressure at that density, in r²SCAN+rVV10 by our DFT code.", "known_error": "It was within 1.5 GPa of VASP's in 19 films. It depends on the quench, and isn't a prediction of a deposited film's stress.", "caution": "Some of these results are doubtful; see the notes after them.", "gpa": 23.1, "notes_on_the_results": {"caution": ["At this density the quenched network is strongly compressed, so the values below aren't those of a film that is free of stress."]}}, "thermal_conductivity": {"method": "Calculated by the harmonic theory of Allen and Feldman, in r²SCAN+rVV10 without spin, by our plane-wave PAW DFT code. That relaxed each cell's atoms again at its volume, to 0.003 eV/Å, and found its force constants by perturbation theory, at 500 eV and the k-point (¼, ¼, ¼). They were interpolated to 4×4×4 wavevectors, with the long-ranged forces of the Born charges. Those forces are left out in cells 2, 3, 4, 5 and 6, where the filled and empty levels at that k-point, which may be a defect's, lie within 0.5 eV, and the levels there are smeared by 0.05 eV. A mode's diffusivity sums its couplings to the others by the heat flux, and we gave that sum's delta function a Gaussian's standard deviation of 2.7 to 2.8 meV, which is four spacings of the lower half of the modes. The modes have Bose–Einstein statistics, and the structure is frozen at every temperature. Anharmonicity, the long free paths of sound waves, any electrons' heat and a film's interfaces are left out.", "known_error": "It failed its check, and can read far too low. For 17 films of silicon nitride, silicon and carbon at room temperature, it gave a median 0.7 of the measured value, and 0.4 to 1.0 for eight in ten. It told them apart no better than one constant does. Hydrogenated silicon came out at a third of the measured value, and a bulk diamond-like carbon at under a tenth. Three carbon films read 0.8 to 1.5 at room temperature, and 0.4 to 0.9 at 100 K.", "numerical_tests": "In tests on ten networks' cells, more k-points moved the value at 300 K by 1% or less, and the Born charges' forces by up to 3%. Twice the atoms raised silicon's by 11%. VASP's force constants, with our own sum, agreed within about 1% in one cell.", "cautions": ["Some of these results are doubtful; see the notes after them."], "at_300_k_w_per_m_k": 1.69, "its_standard_error_over_the_cells": 0.01, "by_cell_at_300_k_w_per_m_k": {"1": 1.7, "2": 1.64, "3": 1.74, "4": 1.69, "5": 1.68, "6": 1.7}, "thermal_diffusivity_at_300_k_mm2_per_s": 0.808, "by_temperature_w_per_m_k": {"100 K": 0.431, "150 K": 0.788, "200 K": 1.13, "250 K": 1.43, "300 K": 1.69, "400 K": 2.08, "500 K": 2.35, "600 K": 2.53}, "notes_on_the_results": {"cautions": ["In cells 1, 3, 4 and 6, halving or doubling the Gaussian changes the value at 300 K by 10 to 14%.", "In every cell, halving or doubling the Gaussian changes the value at 100 K by 25 to 39%."]}}, "minimum_thermal_conductivity": {"method": "Cahill and Pohl's formula, for comparison, with the speeds of sound from Voigt's averages of VASP's r²SCAN+rVV10 elastic constants. For those a learned potential proposed how the ions follow a strain.", "known_error": "For 17 films, the value at 300 K was a median 0.75 of the measured one, and 0.55 to 1.5 for eight in ten. It told them apart no better than one constant does.", "longitudinal_and_transverse_speeds_km_per_s": [13.7, 7.91], "at_300_k_w_per_m_k": 2.0, "at_high_temperature_w_per_m_k": 5.3}, "thermodynamics": {"method": "Our harmonic sums over the same r²SCAN+rVV10 modes of our DFT code, at constant volume.", "known_error": "They weren't checked against measurements. They leave out anharmonicity, expansion, the glass transition and the configurational entropy.", "heat_capacity_j_per_g_k": {"100 K": 0.104, "150 K": 0.25, "200 K": 0.429, "250 K": 0.625, "300 K": 0.826, "400 K": 1.21, "500 K": 1.52, "600 K": 1.77}, "vibrational_entropy_at_300_k_j_per_k_and_mole_of_atoms": 3.78, "zero_point_energy_mev_per_atom": 217.0}, "vibrations": {"method": "Our sums over the same harmonic r²SCAN+rVV10 modes and Allen–Feldman diffusivities of our DFT code, with the cells pooled. A participation ratio is 1 where all atoms share a mode's energy equally.", "known_error": "They weren't checked against measurements. In four cells of various glasses, VASP's wavenumbers agreed within about 5 cm⁻¹ (root mean square). So small a cell describes the lowest band poorly, and overstates a localised mode's participation ratio.", "columns": ["per cent of the modes", "their mean diffusivity in mm²/s", "per cent of the conductivity at 300 K", "their mean participation ratio at Γ", "per cent of the infrared intensity at Γ, by the Born charges of cell 1"], "by_wavenumber_per_cm": {"0 to 200": [1.4, 2.747, 17.0, 0.28, 0.2], "200 to 400": [7.8, 1.118, 32.7, 0.38, 5.0], "400 to 600": [11.6, 0.815, 26.8, 0.41, 10.0], "600 to 800": [12.5, 0.611, 14.7, 0.41, 13.5], "800 to 1000": [12.0, 0.393, 5.5, 0.37, 14.5], "1000 to 1200": [16.3, 0.225, 2.4, 0.35, 18.8], "1200 to 1400": [18.8, 0.127, 0.9, 0.27, 13.4], "1400 to 1600": [7.5, 0.045, 0.1, 0.09, 6.7], "1600 to 1800": [1.3, 0.007, 0.0, 0.03, 6.1], "1800 to 2000": [0.1, 0.0, 0.0, 0.01, 0.3], "2000 to 2200": [0.1, 0.0, 0.0, 0.01, 0.0], "2400 to 2600": [0.1, 0.0, 0.0, 0.01, 0.3], "2600 to 2800": [0.4, 0.004, 0.0, 0.01, 0.1], "2800 to 3000": [1.4, 0.002, 0.0, 0.01, 1.6], "3000 to 3200": [5.3, 0.003, 0.0, 0.01, 7.2], "3200 to 3400": [3.2, 0.002, 0.0, 0.01, 2.2], "3400 to 3600": [0.2, 0.0, 0.0, 0.01, 0.0]}}, "run_times": ["r²SCAN+rVV10 relaxation, perturbation theory with a field and Allen–Feldman sums in our DFT code (129 atoms): 524 s on 16 vCPUs (AMD EPYC).", "r²SCAN+rVV10 relaxation, perturbation theory and Allen–Feldman sums in our DFT code, 5 runs (128 to 129 atoms): 359 to 429 s each on 16 vCPUs (AMD EPYC)."]}